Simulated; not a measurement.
{"formula": "NaBaLaCl6", "space_group": "P-31c", "property": "orbital make-up of the electronic states", "method": {"name": "r²SCAN+rVV10, with Löwdin's projections of the states", "program": "our DFT code", "known_error": "In our tests on 61 crystals, our DFT code and VASP agreed within 0.05 eV on a centre and 1 point on a share nine times in ten, but another choice of orbitals often changes a share by 10 to 60% of itself, and typically moves a centre by 0.1 eV, or by 0.3 for an early metal's d and 0.7 for a metal's p."}, "notes": ["Our DFT code projects the states on free atoms' orbitals, made orthogonal by Löwdin's method, and our own script averages over energy, so counts and shares are approximate.", "A shell's centre is the mean energy of the middle 80% of its filled states, over all its element's atoms, and its marks are the means around their 10% and 90% points. Its count includes its share of the bonds, so a formally empty shell has one too.", "Energies are from the valence-band top, and states are counted down to −12 eV, or −17 for Ba 5p, La 5d and Cl 3p. A shell may have gaps between its marks, so its centre is a mean and needn't be a level. Weight in a distant band can pull a mark far out, and the centre too.", "The shares of the highest filled and the lowest empty state are means over any states that are degenerate with them. Those within 0.3 eV can differ, since a flatter band nearby can outweigh that state.", "The rest of the states lies in shells that aren't named, such as most elements' outer s, or in no orbital, as between the atoms. Most metals' empty p shells aren't projected on, so their neighbours' counts and shares take in part of that weight.", "The empty d shell of Ba is projected on for the shares, and not for the counts.", "The d shells of Ba and La are wide enough to take in part of the neighbours' states, so their weight in the filled states can be too high.", "The f shell of La is empty in the free atom, so its count is mixed in from other states, and its weight in the filled states depends much on the projection.", "r²SCAN puts the empty f levels of La too low, so their share of the lowest empty states can be too high.", "These states are calculated without spin–orbit coupling, which would split Ba 5p.", "The remaining notes are on the crystal's structure and ground state.", "The gap of a halide in r²SCAN+rVV10 is typically 25 to 35% too narrow, by our tests."], "values": {"filled_shells": {"Ba 5p": {"electrons_per_atom": 6.0, "centre_eV": -10.2, "lower_mark_eV": -10.7, "upper_mark_eV": -10.2}, "La 5d": {"electrons_per_atom": 1.5, "centre_eV": null, "lower_mark_eV": null, "upper_mark_eV": -0.7}, "La 4f": {"electrons_per_atom": 0.2, "centre_eV": -0.49, "lower_mark_eV": -1.0, "upper_mark_eV": -0.2}, "Cl 3p": {"electrons_per_atom": 5.6, "centre_eV": -0.77, "lower_mark_eV": -1.6, "upper_mark_eV": -0.2}}, "shares_within_0.3_eV_of_the_valence_band_top_percent": {"Cl 3p": 97, "La 4f": 1, "Ba 5d": 1, "La 5d": 1, "the rest": 1}, "shares_within_0.3_eV_of_the_conduction_band_bottom_percent": {"La 4f": 97, "Cl 3p": 1, "Ba 5d": 1, "the rest": 1}, "shares_of_the_highest_filled_state_percent": {"Cl 3p": 98, "La 4f": 1, "the rest": 1}, "shares_of_the_lowest_empty_state_percent": {"La 4f": 98, "Ba 5d": 1, "the rest": 1}}, "structure": {"cell": {"a": 7.142, "c": 13.08}, "sites": [["Na", "2c", "1/3", "2/3", 0.25], ["Ba", "2b", 0, 0, 0], ["La", "2d", "2/3", "1/3", 0.25], ["Cl", "12i", -0.0025, 0.3549, 0.6312]], "relaxed_in": "r²SCAN+rVV10", "starting_structure": "a calculated one from the Alexandria database"}, "ground_state": {"method": "r²SCAN+rVV10", "program": "our DFT code", "energy_above_hull_meV_per_atom": 106, "magnetic_order": "none"}, "notes_on_the_results": {"notes": ["Part of La 5d lies far down, among the s bands, which pull its lower mark down to −13.1 eV, and can pull its centre too, which comes out at −2.90 eV, so neither is given as a value.", "The highest energy at which Ba 5p holds most of the states is −10.14 eV, and the next band begins 8.35 eV above that."]}, "run_times": {"this_property": ["Our DFT code, r²SCAN+rVV10 single point with density of states, 2 runs (18 atoms, 48 k-points, 405-point k-mesh for the density of states): 34 to 41 s each on 16 vCPUs (Intel Xeon).", "Of these, the runs added for the analysis of the shells (methods run: r²SCAN+rVV10) used 9.1 vCPU-minutes.", "Of these, the runs added for the analysis of the band edges (methods run: r²SCAN+rVV10) used 11 vCPU-minutes.", "A calculation may also rest on runs that weren't added for it."]}}